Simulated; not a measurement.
{"property": "hyperfine couplings of a paramagnetic defect, as ESR and ENDOR would see them", "host": "bixbyite In₂O₃", "formula": "In2O3", "defect": "Zn on a site of In next to an interstitial F", "symbol": "Zn_In–F_i", "charge": -1, "spin_S": "1/2", "lies_on": "site 1 of In's 2 kinds (6 O at a mean 2.18 Å in the crystal)", "method": "Every coupling is calculated by DFT, and not measured, in the plane-wave PAW program VASP 6.6.1 (a patched build), with the tensors as in Szász, Hornos, Marsman and Gali (Phys. Rev. B 88, 075202). Each is under its method's name: the screened hybrid HSE06; DD-PBE0, an unscreened hybrid with a share of 1/ε∞ = 0.232 of exact exchange (with ε∞ from r²SCAN in our DFT code); the meta-GGA r²SCAN; or the GGA PBEsol. With less exact exchange a trapped carrier tends to spread further. The cell has 160 sites, on r²SCAN's lattice from our DFT code, with the Γ point alone, a cutoff of 400 eV and the PAW files F, In_d, O and Zn_GW. The starting structure and the spin came from an earlier search over sites, shapes and spins, in r²SCAN and HSE06 in our DFT code. HSE06 relaxed it at that spin, aiming at forces under 0.05 eV/Å. Each method was then made self-consistent at that one structure and spin, from HSE06's orbitals. The contact term includes VASP's perturbative term for the core's polarisation at F and O, which VASP finds with a GGA's potential in every method. It leaves out the frozen core's polarisation at In and Zn. The calculation is scalar-relativistic, with no spin–orbit coupling, and so has no g shift and no orbital term. It has no vibrations either. Nuclear spins, moments and abundances are from EasySpin's table, after Stone (IAEA INDC(NDS)-0658 and 0650). For Zn the quadrupole moment is from Stone's later table (INDC(NDS)-0833).", "lab_check": "For nuclei other than transition-metal guests' own, the method passed its check against 73 measured couplings of 45 centres: HSE06's median error in a coupling's size was 7%, with 65 within 30%. DD-PBE0's was 7%, r²SCAN's 10% and PBEsol's 19%. HSE06's median error in 16 measured quadrupole couplings' sizes was 8%, and 58 of 71 centres had the point group of their source's model. Signs weren't checked, and many of the measured values were read from abstracts or from others' tables. Another 8 measured centres have no finished calculation.", "known_error": "In tests in HSE06 on a few centres, the largest coupling of the atom with the most spin changed by up to 7% in a cell twice as large (5 centres, in SiC, AlN, Si₃N₄ and HfO₂), by up to 3% with a higher cutoff and finer grids (9 centres), and by under 1% when relaxed further (10). In the first two of those tests, weaker couplings changed by up to 11% and 6%. All of those were at the Γ point. For five more centres in smaller cells of InGaZnO₄, In₂O₃ and ZnO, three of them at a mean-value point, the higher cutoff and finer grids changed none by over 4%. In narrower gaps the spin reaches further, and the errors are larger: for Se⁺ in Si, in PBEsol, 512 sites on a mesh changed the nearest Si's coupling by about 20%, and a weaker one by over a factor of two. Each PAW file was tested on a few small radicals or free ions, against all-electron X2C in PySCF in the same functional, with the coupling's operator by our own code. Each isotope below has VASP's error in a for the worst test with s-like spin, and for the worst with pure p or d spin, whose a comes from polarisation alone, where there was such a test. Those errors are percentages of the all-electron HSE06 value, and a positive one lies on the side away from zero. With p or d spin, much of r²SCAN's and PBEsol's difference from HSE06 in a is this error in the core's treatment, so b and the atoms' spins compare the functionals more fairly. The field gradients weren't tested in that way. Quadrupole couplings of B, Zn, Ga, Ge and In may be somewhat off. Searching 61 defects again, with three times the random moves, found a lower state at 7 of their 183 stable charges (4%).", "definitions": "Couplings are for H = S·A·I, with the state's whole spin S, and include the sign of the isotope's magnetic moment. The isotropic part a is the contact term. The axial part b is half of the dipolar principal value of largest size, so an axial tensor has a + 2b along its axis and a − b across it. At g = 2, 28.0 MHz splits a line by 1 mT. Vzz is the electric field gradient's principal value of largest size, and η is |Vxx − Vyy|/|Vzz|. In the methods other than HSE06, b and Vzz are from the principal values whose axes lie nearest to HSE06's. An atom's spin is the net spin, in electrons, of all the space that is nearer to it than to any other atom, so a vacancy's is shared among its neighbours. The parts by angular momentum are those within its PAW sphere, which misses much of a diffuse orbital and can take in some of a neighbour's. Places are in Å from the defect's middle. They and the axes are in the Cartesian frame of the primitive cell below. A small v is a vacancy.", "structure_in_HSE06": {"in_words": "One F lies between the sites, with 3 In at 2.13 to 2.57 Å and 5 O at 2.34 to 2.76 Å. One Zn lies on a 6-fold site of In, with 6 O at 2.01 to 2.28 Å. Those two atoms are 3.87 Å apart. Of the host's other atoms, these have drawn apart: In–O from 2.21 to 3.12 Å.", "atoms_as_element_x_y_z_spin": ["F 0.80 1.53 -0.87 0.05", "Zn -0.80 -1.53 0.87 0.00", "O -0.43 -0.45 -0.79 0.87", "O -1.76 -2.84 2.07 0.00", "In 1.87 0.87 0.85 0.00", "O 0.59 -0.42 2.05 0.00", "In -0.83 1.17 -2.22 0.00", "O -2.22 -0.07 1.74 0.00", "O 0.64 -2.81 -0.24 0.00", "O -2.16 -2.43 -0.73 0.07", "O 3.05 2.35 -0.14 0.00", "O 0.54 2.78 -3.07 0.00", "In 2.06 3.58 -1.77 0.00", "O -1.81 2.25 -0.64 0.00", "O 0.66 2.35 1.76 0.00", "O 2.84 -0.44 -0.64 0.00", "O 0.62 -0.06 -3.36 0.00"]}, "spin_on_all_atoms_by_element": {"HSE06": {"F": 0.05, "In": -0.01, "O": 0.96, "Zn": 0.0}, "DD-PBE0": {"F": 0.05, "In": -0.01, "O": 0.96, "Zn": 0.0}, "r²SCAN": {"F": 0.06, "In": -0.01, "O": 0.95, "Zn": 0.01}, "PBEsol": {"F": 0.07, "In": -0.01, "O": 0.92, "Zn": 0.02}}, "isotopes": {"¹⁹F": {"I": "1/2", "γ/2π_MHz/T": 40.078, "natural_abundance_percent": 100.0, "tests_on_radicals": {"with s-like spin": {"all_electron_a_in_HSE06_MHz": 999, "VASP's_error_percent": {"HSE06": -1, "r²SCAN": 7, "PBEsol": 0}}, "with pure p spin": {"all_electron_a_in_HSE06_MHz": 153, "VASP's_error_percent": {"HSE06": 32, "r²SCAN": 205, "PBEsol": 59}}, "VASP's_error_in_b_in_HSE06_percent": 1}}, "⁶⁷Zn": {"I": "5/2", "γ/2π_MHz/T": 2.669, "Q_barn": 0.122, "natural_abundance_percent": 4.1, "tests_on_radicals": {"with s-like spin": {"all_electron_a_in_HSE06_MHz": 577, "VASP's_error_percent": {"HSE06": -2, "r²SCAN": -1, "PBEsol": 0}}, "VASP's_error_in_b_in_HSE06_percent": 3}}, "¹⁷O": {"I": "5/2", "γ/2π_MHz/T": -5.774, "Q_barn": -0.0256, "natural_abundance_percent": 0.038, "tests_on_radicals": {"with s-like spin": {"all_electron_a_in_HSE06_MHz": -275, "VASP's_error_percent": {"HSE06": 3, "r²SCAN": 15, "PBEsol": 6}}, "with pure p spin": {"all_electron_a_in_HSE06_MHz": -58.8, "VASP's_error_percent": {"HSE06": 5, "r²SCAN": 69, "PBEsol": 19}}, "VASP's_error_in_b_in_HSE06_percent": 2}}, "¹¹⁵In": {"I": "9/2", "γ/2π_MHz/T": 9.386, "Q_barn": 0.77, "natural_abundance_percent": 95.71, "tests_on_radicals": {"with s-like spin": {"all_electron_a_in_HSE06_MHz": 3007, "VASP's_error_percent": {"HSE06": -3, "r²SCAN": 0, "PBEsol": 1}}, "with pure p spin": {"all_electron_a_in_HSE06_MHz": -489, "VASP's_error_percent": {"HSE06": -3, "r²SCAN": 2, "PBEsol": -2}}, "VASP's_error_in_b_in_HSE06_percent": 0}}}, "about_the_shells": "No symmetry was imposed on the runs. The approximate point group has those of the crystal's operations that keep the nearby atoms within 0.07 Å (0.2 Å in a flexible network, if its bonds match), and the main spins and their couplings within 15%, in HSE06 or on a mesh if one was run. Spins and tensors are averaged over it, since the supercell and its k-point often have less symmetry than the defect. Where they split like nuclei by more than that, the group found is too low. A shell is the nuclei of one element that lie about as far from the defect's middle and whose principal values match within about 5% of the largest, by symmetry or by chance. Its values are their mean, and its place, neighbours and axis are those of one of them. Only the defect's own atoms, those with the most spin and the most strongly coupled are given, and none that lies nearly as close to the defect's image in the next cell. The values are for one frozen structure, whose spin can be gathered on fewer atoms than ESR finds. A real centre that hops or tunnels between like distortions shows their average, and one on another of the host's sites may differ.", "approximate_point_group": "C1", "shells": [{"nucleus": "¹⁹F", "count": 1, "role": "the defect's own", "place_Å": "0.80 1.53 -0.87", "from_the_nearest_atom_with_the_most_spin_Å": 2.34, "neighbours": "2 In at 2.13 to 2.15 Å and 1 O at 2.34 Å", "spin_on_each_atom": {"HSE06": 0.049, "DD-PBE0": 0.05, "r²SCAN": 0.058, "PBEsol": 0.071}, "spin_in_its_sphere_in_HSE06": {"s": 0.001, "p": 0.047}, "isotropic_a_MHz": {"HSE06": 114, "DD-PBE0": 111, "r²SCAN": 122, "PBEsol": 60.5}, "core's_part_of_a_in_HSE06_MHz": -69.6, "axial_b_MHz": {"HSE06": 103, "DD-PBE0": 105, "r²SCAN": 119, "PBEsol": 137}, "principal_values_in_HSE06_MHz": [320, 11.5, 10.9], "axis_of_b_in_HSE06": "0.49 0.87 -0.12"}, {"nucleus": "⁶⁷Zn", "count": 1, "role": "the defect's own", "place_Å": "-0.80 -1.53 0.87", "from_the_nearest_atom_with_the_most_spin_Å": 2.01, "neighbours": "6 O at 2.01 to 2.28 Å", "spin_on_each_atom": {"HSE06": 0.0, "DD-PBE0": 0.0, "r²SCAN": 0.005, "PBEsol": 0.015}, "spin_in_its_sphere_in_HSE06": {"s": -0.004, "p": -0.004, "d": 0.007}, "isotropic_a_MHz": {"HSE06": -17.6, "DD-PBE0": -17.6, "r²SCAN": -19.5, "PBEsol": -18.4}, "axial_b_MHz": {"HSE06": 0.95, "DD-PBE0": 0.99, "r²SCAN": 1.59, "PBEsol": 2.65}, "principal_values_in_HSE06_MHz": [-19.2, -17.8, -15.7], "axis_of_b_in_HSE06": "-0.02 -0.32 0.95", "quadrupole_coupling_eQVzz/h_MHz": {"HSE06": -15.3, "DD-PBE0": -15.3, "r²SCAN": -14.6, "PBEsol": -13.6}, "η_in_HSE06": 0.57}, {"nucleus": "¹⁷O", "count": 1, "role": "the one with the most spin in HSE06", "place_Å": "-0.43 -0.45 -0.79", "neighbours": "1 Zn at 2.01 Å and 2 In at 2.20 to 2.27 Å", "spin_on_each_atom": {"HSE06": 0.873, "DD-PBE0": 0.867, "r²SCAN": 0.807, "PBEsol": 0.683}, "spin_in_its_sphere_in_HSE06": {"s": 0.013, "p": 0.708}, "isotropic_a_MHz": {"HSE06": -52.5, "DD-PBE0": -51.0, "r²SCAN": -103, "PBEsol": -33.0}, "core's_part_of_a_in_HSE06_MHz": 113, "axial_b_MHz": {"HSE06": -130, "DD-PBE0": -130, "r²SCAN": -122, "PBEsol": -102}, "principal_values_in_HSE06_MHz": [-313, 78.3, 77.1], "axis_of_b_in_HSE06": "0.59 0.75 0.31", "quadrupole_coupling_eQVzz/h_MHz": {"HSE06": -13.6, "DD-PBE0": -13.5, "r²SCAN": -12.3, "PBEsol": -9.71}, "η_in_HSE06": 0.08}, {"nucleus": "¹¹⁵In", "count": 1, "place_Å": "1.35 -1.46 -1.78", "from_the_nearest_atom_with_the_most_spin_Å": 2.27, "neighbours": "6 O at 2.13 to 2.27 Å", "spin_on_each_atom": {"HSE06": -0.004, "DD-PBE0": -0.004, "r²SCAN": -0.004, "PBEsol": -0.004}, "spin_in_its_sphere_in_HSE06": {"s": -0.003, "p": -0.004}, "isotropic_a_MHz": {"HSE06": -70.9, "DD-PBE0": -69.8, "r²SCAN": -75.8, "PBEsol": -85.9}, "axial_b_MHz": {"HSE06": -2.39, "DD-PBE0": -2.33, "r²SCAN": -2.35, "PBEsol": -2.01}, "principal_values_in_HSE06_MHz": [-75.7, -68.9, -68.1], "axis_of_b_in_HSE06": "0.74 -0.54 -0.39", "quadrupole_coupling_eQVzz/h_MHz": {"HSE06": 94.2, "DD-PBE0": 94.0, "r²SCAN": 89.4, "PBEsol": 90.5}, "η_in_HSE06": 0.48}, {"nucleus": "¹¹⁵In", "count": 1, "place_Å": "-0.83 1.17 -2.22", "from_the_nearest_atom_with_the_most_spin_Å": 2.2, "neighbours": "1 F at 2.15 Å and 6 O at 2.15 to 2.28 Å", "spin_on_each_atom": {"HSE06": -0.004, "DD-PBE0": -0.004, "r²SCAN": -0.004, "PBEsol": -0.002}, "spin_in_its_sphere_in_HSE06": {"s": -0.003, "p": -0.004}, "isotropic_a_MHz": {"HSE06": -71.5, "DD-PBE0": -70.4, "r²SCAN": -73.6, "PBEsol": -76.0}, "axial_b_MHz": {"HSE06": -1.19, "DD-PBE0": -1.11, "r²SCAN": -0.72, "PBEsol": 0.74}, "principal_values_in_HSE06_MHz": [-73.8, -70.9, -69.6], "axis_of_b_in_HSE06": "0.09 0.74 -0.67", "quadrupole_coupling_eQVzz/h_MHz": {"HSE06": -100, "DD-PBE0": -100, "r²SCAN": -95.3, "PBEsol": -95.8}, "η_in_HSE06": 0.87}, {"nucleus": "¹⁷O", "count": 1, "place_Å": "-2.16 -2.43 -0.73", "from_the_nearest_atom_with_the_most_spin_Å": 2.63, "neighbours": "3 In at 2.11 to 2.17 Å and 1 Zn at 2.28 Å", "spin_on_each_atom": {"HSE06": 0.07, "DD-PBE0": 0.073, "r²SCAN": 0.103, "PBEsol": 0.147}, "spin_in_its_sphere_in_HSE06": {"s": 0.003, "p": 0.064}, "isotropic_a_MHz": {"HSE06": -18.9, "DD-PBE0": -18.7, "r²SCAN": -25.2, "PBEsol": -16.5}, "core's_part_of_a_in_HSE06_MHz": 10.6, "axial_b_MHz": {"HSE06": -12.5, "DD-PBE0": -12.9, "r²SCAN": -17.4, "PBEsol": -23.1}, "principal_values_in_HSE06_MHz": [-43.8, -6.49, -6.45], "axis_of_b_in_HSE06": "0.64 0.76 0.02", "quadrupole_coupling_eQVzz/h_MHz": {"HSE06": 1.41, "DD-PBE0": 1.35, "r²SCAN": 0.77, "PBEsol": -0.18}, "η_in_HSE06": 0.97}, {"nucleus": "¹¹⁵In", "count": 1, "place_Å": "-3.30 -3.58 0.71", "from_the_nearest_atom_with_the_most_spin_Å": 4.51, "neighbours": "6 O at 2.15 to 2.24 Å", "spin_on_each_atom": {"HSE06": 0.0, "DD-PBE0": 0.001, "r²SCAN": 0.001, "PBEsol": 0.002}, "spin_in_its_sphere_in_HSE06": {"s": -0.001, "d": 0.001}, "isotropic_a_MHz": {"HSE06": -21.8, "DD-PBE0": -21.6, "r²SCAN": -32.9, "PBEsol": -39.4}, "axial_b_MHz": {"HSE06": 1.44, "DD-PBE0": 1.52, "r²SCAN": 1.95, "PBEsol": 2.68}, "principal_values_in_HSE06_MHz": [-23.3, -23.1, -18.9], "axis_of_b_in_HSE06": "-0.41 -0.46 0.79", "quadrupole_coupling_eQVzz/h_MHz": {"HSE06": -115, "DD-PBE0": -114, "r²SCAN": -107, "PBEsol": -106}, "η_in_HSE06": 0.6}, {"nucleus": "¹¹⁵In", "count": 1, "place_Å": "-3.66 -1.43 -1.82", "from_the_nearest_atom_with_the_most_spin_Å": 3.53, "neighbours": "6 O at 2.11 to 2.24 Å", "spin_on_each_atom": {"HSE06": -0.001, "DD-PBE0": -0.001, "r²SCAN": -0.002, "PBEsol": -0.001}, "spin_in_its_sphere_in_HSE06": {"s": -0.001, "p": -0.001}, "isotropic_a_MHz": {"HSE06": -16.9, "DD-PBE0": -16.9, "r²SCAN": -25.3, "PBEsol": -33.2}, "axial_b_MHz": {"HSE06": 0.39, "DD-PBE0": 0.4, "r²SCAN": 0.54, "PBEsol": 0.6}, "principal_values_in_HSE06_MHz": [-17.6, -16.9, -16.1], "quadrupole_coupling_eQVzz/h_MHz": {"HSE06": 127, "DD-PBE0": 127, "r²SCAN": 121, "PBEsol": 120}, "η_in_HSE06": 0.88}], "agreement_between_methods": {"about": "Each is against HSE06. The overlap is 1 − Σ|s − s′|/Σ(|s| + |s′|) over all atoms, and is 1 where their spins are the same. The counts and the mean are over the shells above that have a principal value of 5 MHz or more in HSE06, and the mean is of the changes' sizes, in the principal value whose axis lies nearest to that of HSE06's largest. DD-PBE0 has nearly HSE06's share of exact exchange in this host, so their agreement is little test.", "DD-PBE0": {"overlap_of_the_atoms'_spins": 0.99, "shells_with_the_same_sign_of_a": "8 of 8", "same_strongest_shell": true, "mean_change_in_the_largest_principal_value_percent": 1}, "r²SCAN": {"overlap_of_the_atoms'_spins": 0.93, "shells_with_the_same_sign_of_a": "8 of 8", "same_strongest_shell": true, "mean_change_in_the_largest_principal_value_percent": 23}, "PBEsol": {"overlap_of_the_atoms'_spins": 0.81, "shells_with_the_same_sign_of_a": "8 of 8", "same_strongest_shell": true, "mean_change_in_the_largest_principal_value_percent": 36}}, "host_crystal": {"space_group": "Ia-3", "primitive_cell_Å": ["5.0785 5.0785 5.0785", "5.0785 -5.0785 -5.0785", "-5.0785 5.0785 -5.0785"], "supercell_matrix": [[-1, 1, 0], [-1, -1, -2], [-1, -2, -1]], "nearest_image_Å": 14.4}, "run_times": ["a rough start in PBEsol or PBEsol+U, an HSE06 relaxation, and the couplings in HSE06 and then in the three other methods, in VASP (161 atoms): 4,015 s on 32 vCPUs (Intel Xeon)."]}